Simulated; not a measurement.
{"formula": "CaMg2Bi2", "space_group": "P-3m1", "property": "relaxed structure and ground state", "method": {"name": "B3LYP", "program": "dft", "in_general": "The crystal is relaxed with density functional theory in a plane-wave PAW code, using B3LYP, a hybrid functional that was fitted to molecules, with a fifth of exact exchange, with spin. DFT starts from a learned potential's guess (PET-MAD or PET-OMat) where that lies near the starting structure, and from the starting structure too where the guess goes far. A few collinear magnetic orders are tried wherever a moment survives, and the relaxation keeps the starting symmetry unless such an order lowers it. All this is at 0 K, for perfectly ordered crystals, without zero-point energy, spin–orbit coupling, a Hubbard U or long-range dispersion forces. Here r²SCAN relaxes each crystal first and searches its magnetic orders. B3LYP then relaxes it again on a coarser k-mesh, and its energy is corrected to the usual mesh by the change that r²SCAN shows between the two. In HSE06, where we tested it, that leaves an error of about 2 meV per atom in an insulator, and up to 20 in a metal. Where both functionals give a crystal no moments and a gap of over 0.15 eV, and r²SCAN shows that the coarser mesh displaces its structure, that is corrected in the same way.", "caveats": ["Spin–orbit coupling, which is left out, may narrow or close this gap. In our tests on 266 insulators with bismuth, pooled over methods from PBE and r²SCAN to hybrids and G₀W₀, it took 0.45 eV off the gap in the median, and up to 1.7."]}, "values": {"volume_Å3_per_atom": 31.07, "density_g_per_cm3": 5.42, "formation_energy_eV_per_atom": -0.777, "band_gap_eV": 1.44, "least_direct_gap_eV": 1.44, "magnetic_order": "none"}, "structure": {"cell": {"a": 4.788, "c": 7.827}, "sites": [["Ca", "1a", 0, 0, 0], ["Mg", "2d", "1/3", "2/3", 0.3718], ["Bi", "2d", "1/3", "2/3", 0.7545]], "relaxed_in": "B3LYP", "starting_structure": "a measured one from the Crystallography Open Database", "before_relaxation": {"space_group": "P-3m1", "cell": {"a": 4.724, "c": 7.651}, "sites": [["Ca", "1a", 0, 0, 0], ["Mg", "2d", "1/3", "2/3", 0.3699], ["Bi", "2d", "1/3", "2/3", 0.7587]]}}, "measured": ["Measured at 173 K: a = 4.724 Å and c = 7.651 Å (May et al., Inorganic Chemistry, 2011; COD 4326718). The relaxed volume is 5.1% larger. In the measured cell, the relaxed fractional coordinates put every atom within 0.04 Å of its measured place."], "notes_on_the_results": {"notes": ["Relaxed CaMg₂Bi₂: space group P-3m1, 5 atoms in the primitive cell, 31.07 Å³ per atom, 5.42 g/cm³", "Neighbours: Ca has 6 Bi at 3.37 Å [octahedron]. Mg has 4 Bi (3 at 2.94 and 1 at 3.00 Å) and 3 Mg at 3.42 Å. Bi has 4 Mg (3 at 2.94 and 1 at 3.00 Å) and 3 Ca at 3.37 Å.", "Formation energy: −0.777 eV per atom, from fcc Ca (space group Fm-3m), hcp Mg (space group P6_3/mmc) and rhombohedral Bi (space group R-3m).", "Magnetism: no moments.", "r²SCAN had relaxed the crystal to 30.12 Å³ per atom.", "Band gap (B3LYP): 1.44 eV, direct, at Γ. Spin–orbit coupling, which is left out, may narrow or close this gap. In our tests on 266 insulators with bismuth, pooled over methods from PBE and r²SCAN to hybrids and G₀W₀, it took 0.45 eV off the gap in the median, and up to 1.7. On this structure r²SCAN's gap is 1.04 eV, and direct."]}, "run_times": {"this_calculation": ["r²SCAN single point, 4 runs (5 atoms): from 4 s (36 k-points) to 8 s (288 k-points) on 4 vCPUs (Intel Xeon), summing to 23 s.", "r²SCAN relaxation (5 atoms, 75 k-points, 4 steps): 6 s on 4 vCPUs (Intel Xeon).", "B3LYP relaxation (5 atoms, 36 k-points, 4 steps): 34 s on 16 vCPUs (AMD EPYC).", "r²SCAN single point with band energies, 2 runs (5 atoms, 75 k-points): 4 s (bands at 7 k-points) and 7 s (bands at 68 k-points) on 4 vCPUs (Intel Xeon).", "B3LYP single point with band energies (5 atoms, 144 k-points, bands at 1 k-point): 23 s on 16 vCPUs (Intel Xeon).", "Together these used 18 vCPU-minutes."]}}